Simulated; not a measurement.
{"formula": "V3O4F2", "space_group": "Pmn2_1", "property": "dielectric response", "method": {"name": "PBEsol+U (U = 2.4 eV on V) perturbation theory, at 0 K, in its magnetic order", "program": "dft", "known_error": "In our tests of PBEsol on magnetic insulators, nearly all with a U, the electronic permittivity was typically 17% above the measured one (17 crystals, whose mean errors ran from 5 to 40%), and the static one typically 15% off, mostly too high, and at worst by about 43% (19, many measured at room temperature)."}, "notes": ["The indices and the reflectance, at normal incidence, hold well below the gap and above the vibrations, and the polarisability is by Clausius and Mossotti's relation. A single permittivity is a mean over directions, and the single index and the reflectance follow from the mean electronic permittivity. The principal indices are listed lowest first, and the birefringence is their spread.", "Tensors have x along a and y in the plane of a and b, and a Born tensor is that of the atom at its site's listed position, with a row for each direction of the field. An element's sites are numbered in the structure's order.", "The listed frequencies are harmonic, at Γ and transverse, with each degenerate set given once. Stability away from Γ wasn't calculated.", "The static permittivity is for a cell that keeps its shape, so it leaves out any part from a piezoelectric strain.", "The remaining notes are on the crystal's structure and ground state.", "In our tests on oxides, the gap in r²SCAN with a U missed measured ones by 0.5 eV on average, and was about as often too wide as too narrow.", "r²SCAN+U can choose the wrong magnetic order, or give one to a crystal that really has none."], "caution": "Some of these results are doubtful; see the notes after them.", "structure": {"cell": {"a": 3.017, "b": 4.606, "c": 13.656}, "sites": [["V", "2a", 0, 0.1911, 0], ["V", "2a", 0, 0.2548, 0.3271], ["V", "2a", 0, 0.3034, 0.6513], ["O", "2a", 0, 0.5235, 0.0913], ["O", "2a", 0, 0.5521, 0.7566], ["O", "2a", 0, 0.9292, 0.8926], ["O", "2a", 0, 0.9911, 0.5653], ["F", "2a", 0, 0.5828, 0.4273], ["F", "2a", 0, 0.9253, 0.2254]], "relaxed_in": "r²SCAN+U (U = 1 eV on V)", "starting_structure": "a calculated one from the Materials Project"}, "values": {"static_permittivity": 22.1, "electronic_permittivity": 11.5, "ionic_permittivity": 10.6, "refractive_index": 3.39, "principal_refractive_indices": [2.9, 3.302, 3.9], "birefringence": 1.0, "reflectance_below_the_gap": 0.297, "electronic_polarisability_Å3_per_formula_unit": 17.5, "static_permittivity_tensor": [[24.0, 0, 0], [0, 15.3, 0], [0, 0, 26.9]], "electronic_permittivity_tensor": [[10.9, 0, 0], [0, 8.41, 0], [0, 0, 15.2]], "born_charges_e": [{"site": "V1", "mean": 3.44, "tensor": [[3.61, 0, 0], [0, 3.32, 0.66], [0, 0.63, 3.38]]}, {"site": "V2", "mean": 3.63, "tensor": [[4.25, 0, 0], [0, 2.76, 1.94], [0, 0.79, 3.9]]}, {"site": "V3", "mean": 4.73, "tensor": [[4.99, 0, 0], [0, 4.07, -0.88], [0, 2.9, 5.12]]}, {"site": "O1", "mean": -2.39, "tensor": [[-2.97, 0, 0], [0, -2.56, -1.83], [0, -0.57, -1.63]]}, {"site": "O2", "mean": -2.33, "tensor": [[-1.87, 0, 0], [0, -1.27, -0.14], [0, -2.14, -3.84]]}, {"site": "O3", "mean": -2.12, "tensor": [[-2.81, 0, 0], [0, -0.72, 0.36], [0, -0.64, -2.82]]}, {"site": "O4", "mean": -1.88, "tensor": [[-2.75, 0, 0], [0, -1.67, -0.08], [0, -1.49, -1.22]]}, {"site": "F1", "mean": -1.5, "tensor": [[-1.06, 0, 0], [0, -1.96, -1.37], [0, -1.05, -1.48]]}, {"site": "F2", "mean": -1.59, "tensor": [[-1.39, 0, 0], [0, -1.97, -1.58], [0, -0.72, -1.4]]}], "infrared_active_frequencies_cm-1": [124, 134, 138, 139, 145, 159, 172, 181, 193, 253, 266, 286, 297, 300, 307, 322, 345, 346, 348, 356, 362, 366, 371, 382, 388, 399, 407, 414, 416, 420, 437, 439, 442, 529, 546, 569, 570, 591, 643, 657, 683, 688], "permittivity_that_each_adds": [0.0, 0.08, 0.01, 0.86, 0.03, 0.0, 0.01, 0.0, 0.0, 0.75, 0.15, 0.14, 0.38, 0.13, 0.91, 0.51, 0.01, 0.2, 0.05, 0.16, 0.02, 0.04, 0.38, 2.12, 0.57, 0.08, 0.22, 0.03, 0.11, 0.23, 0.02, 0.14, 0.34, 1.11, 0.25, 0.02, 0.31, 0.0, 0.01, 0.12, 0.07, 0.0], "other_optical_frequencies_cm-1": [85, 110, 183, 310, 341, 359, 388, 439, 545], "highest_polar_longitudinal_frequency_cm-1": 692}, "ground_state": {"method": "r²SCAN+U", "program": "dft", "energy_above_hull_meV_per_atom": 16, "magnetic_order": "ferromagnetic"}, "notes_on_the_results": {"notes": ["In r²SCAN+U the gap is under 0.3 eV, so the crystal was relaxed again in PBEsol+U, with a U of 2.4 eV on V. These results are for that crystal, and the structure that is given is the one from which it began. The new cell is 0.5% smaller, and its gap on the k-mesh is 0.26 eV.", "The k-mesh may be coarse for the vibrations. It wasn't refined further, since a small error in their forces would change the static permittivity by under 4%.", "The least direct gap is only 0.56 eV in PBEsol+U, whose gaps are usually too narrow, so the electronic permittivity and the figures that grow with it may be too large. In our tests r²SCAN's ε∞ was 7% above measurement in GaAs, but 29% in Cu₂O, whose band edge has d states.", "Of the 10.6 that the ions add to the mean permittivity, 2.12 comes from the vibration at 382 cm⁻¹ (kinetic energy 62% O and 30% V), 1.11 from that at 529 cm⁻¹ (83% O and 15% V) and 0.91 from that at 307 cm⁻¹ (72% F, 14% O and 13% V). The lowest vibration that adds 0.1 or more is at 139 cm⁻¹ (81% V and 13% O), and adds 0.86. The polar vibrations' mean frequency, weighted by what each adds and taken over inverse squares, is 295 cm⁻¹.", "The lowest optical vibration's kinetic energy is 71% V, 17% O and 12% F, and the highest one's 84% O and 14% V.", "With so narrow a gap the electronic permittivity can be far off.", "A separate calculation in HSE06, on the structure that is given, gave a mean electronic permittivity of 5.79. HSE06 was usually the nearer to measurement in our tests on magnets, so this record's electronic permittivity and indices may be too high by more than its known error says. But with so narrow a gap HSE06's can be far off too.", "The remaining notes are on the crystal's structure and ground state.", "Another structure of this formula, one from the Materials Project in space group Pmn2_1 too but with its atoms arranged differently, lies 15 meV per atom below the crystal."]}, "run_times": {"this_property": ["PBEsol+U single point, 5 runs (18 atoms, spin-polarised): from 20 s (24 k-points, light settings) to 71 s (192 k-points) on 4 vCPUs (Intel Xeon), summing to 2.8 min.", "PBEsol+U search for the lowest filling of the orbitals, 2 runs (18 atoms, 18 k-points, spin-polarised, light settings): 28 s to 7.5 min each on 4 vCPUs (Intel Xeon).", "PBEsol+U relaxation, 2 runs (18 atoms, spin-polarised): 19 s (192 k-points, 2 steps) and 23 s (112 k-points, 9 steps) on 16 vCPUs.", "PBEsol+U single point with band energies, 3 runs (18 atoms, 192 k-points, spin-polarised): from 17 s (bands at 151 k-points) to 58 s (bands at 27 k-points) on 16 vCPUs, summing to 1.9 min.", "PBEsol+U DFPT Γ-point phonons, permittivity and Born charges with their ground state (18 atoms, 192 k-points, further k-points of its own for the field's response, spin-polarised): 3.6 min on 16 vCPUs (AMD EPYC).", "Together these used 2.4 vCPU-hours."]}}